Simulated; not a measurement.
{"formula": "Cs6Rb2Au2O", "space_group": "C2/m", "property": "orbital make-up of the electronic states", "method": {"name": "r²SCAN, with Löwdin's projections of the states", "program": "our DFT code", "known_error": "In our tests on 61 crystals, our DFT code and VASP agreed within 0.05 eV on a centre and 1 point on a share nine times in ten, but another choice of orbitals often changes a share by 10 to 60% of itself, and typically moves a centre by 0.1 eV, or by 0.3 for an early metal's d and 0.7 for a metal's p."}, "notes": ["Our DFT code projects the states on free atoms' orbitals, made orthogonal by Löwdin's method, and our own script averages over energy, so counts and shares are approximate.", "A shell's centre is the mean energy of the middle 80% of its filled states, over all its element's atoms, and its marks are the means around their 10% and 90% points. Its count includes its share of the bonds, so a formally empty shell has one too.", "What a shell has below the lowest energy that is counted, as in the 2s bands of N, O and F, is left out, so its count can be short.", "Energies are from the Fermi level, and states are counted down to −12 eV, or −17 for Cs 5p and Rb 4p. A shell may have gaps between its marks, so its centre is a mean and needn't be a level. Weight in a distant band can pull a mark far out, and the centre too.", "Densities of states are of both spins, and are converged to about 5%, except beside narrow peaks and in dips. Those at the Fermi level are averaged over about 0.1 eV, so beside a steep edge they take in its tail.", "The empty d shells of Cs and Rb aren't projected on, though those of Ca, Sr and Ba are. So the other atoms' figures take in part of that weight, and can read up to about a fifth higher than they would beside one of those three.", "These states are calculated without spin–orbit coupling, which would split Au 5d, Cs 5p and Rb 4p."], "caution": "Some of these results are doubtful; see the notes after them.", "structure": {"cell": {"a": 8.649, "b": 15.262, "c": 10.826, "beta": 91.1}, "sites": [["Cs", "4i", 0.2798, 0, 0.6488], ["Cs", "8j", 0.1313, 0.1362, 0.3461], ["Rb", "4g", 0, 0.3346, 0], ["Au", "4h", 0, 0.3312, 0.5], ["O", "2c", 0, 0, 0.5]], "relaxed_in": "r²SCAN", "starting_structure": "a calculated one from the Alexandria database"}, "values": {"filled_shells": {"Cs 5p": {"electrons_per_atom": 6.0, "centre_eV": -10.65, "lower_mark_eV": -11.0, "upper_mark_eV": -10.3}, "Rb 4p": {"electrons_per_atom": 6.0, "centre_eV": -13.86, "lower_mark_eV": -13.9, "upper_mark_eV": -13.8}, "Au 5d": {"electrons_per_atom": 9.9, "centre_eV": -4.19, "lower_mark_eV": -4.3, "upper_mark_eV": -4.1}, "O 2p": {"electrons_per_atom": 5.4, "centre_eV": -2.06, "lower_mark_eV": -2.2, "upper_mark_eV": -2.0}}, "states_at_the_fermi_level_per_eV_per_atom": 0.51, "mean_states_per_eV_per_atom_in_ranges_from_the_fermi_level": {"−1.5 to 0 eV": 0.24, "−0.3 to 0 eV": 0.42, "0 to 0.3 eV": 0.62, "0 to 1.5 eV": 0.9}, "shares_at_the_fermi_level_percent": {"O 2p": 2, "the rest": 98}, "states_at_the_fermi_level_per_eV_per_atom_of_its_element": {"Au 5d": 0.004, "O 2p": 0.098}}, "ground_state": {"method": "r²SCAN", "program": "our DFT code", "energy_above_hull_meV_per_atom": 42, "magnetic_order": "none"}, "notes_on_the_results": {"notes": ["Within 1.5 eV of the Fermi level the density of states, per eV and atom and averaged over about 0.1 eV, is highest (1.20) at +1.10 eV. Unaveraged, it is under 0.002, as in a gap or a very light band, from about −2.02 to −1.32 eV.", "The rest of the states lies in shells that aren't named, such as most elements' outer s, or in no orbital, as between the atoms. At the Fermi level it is so large that the named shells are a poor description. Most metals' empty p shells aren't projected on, so their neighbours' counts and shares take in part of that weight."]}, "run_times": {"this_property": ["Our DFT code, r²SCAN single point with density of states, 2 runs (11 atoms, 100 k-points, 486-point k-mesh for the density of states, spin-polarised): 7.8 to 17 min each on 16 vCPUs (Intel Xeon)."]}}